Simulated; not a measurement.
{"formula": "Ba4Si2Te5Se3", "space_group": "P1", "property": "Seebeck coefficient against doping and temperature", "of": {"carriers": "electrons"}, "method": {"name": "Boltzmann equation at a constant relaxation time, on r²SCAN's bands with spin–orbit coupling and without rVV10", "program": "The DFT code and BoltzTraP2 26.3.1", "known_error": "In our only tests with gaps over 1 eV in r²SCAN, on three oxides and TiCoSb, whose gaps reach 2.2 eV, it fell short of all 14 measured coefficients, typically by a third. Our checks add no k-points between the lines that a note describes, so a value can occasionally be off by several times what they show, above all where many bands cross near an edge, as in a supercell."}, "notes": ["Each mass is that of one parabolic band with as many electrons and the same conductivity or Seebeck coefficient.", "While one sign of carrier conducts, the coefficient depends on how the relaxation time changes with energy, and not on its length. The second set of values has scattering in proportion to the density of states, which in doped crystals missed measurements by more, nearly always falling short, and sometimes had the wrong sign.", "The highest power factor is sought among the dopings of 10¹⁷ to 10²¹ per cm³ that give the coefficient the carriers' own sign, and leave the Fermi level within 0.5 eV of the gap.", "Doping only moves the Fermi level in the static crystal's bands, which is crude at 10²¹ per cm³. Phonon drag and polarons are left out, and whether the crystal can be so doped or so heated isn't calculated.", "The remaining notes are on the crystal's structure and ground state.", "The gap in r²SCAN+rVV10 is typically 20 to 30% too narrow, by our tests.", "With spin–orbit coupling a gap in r²SCAN+rVV10 is usually too narrow, so it needn't be nearer the real one than the gap without."], "caution": "Some of these results are doubtful; see the notes after them.", "structure": {"cell": {"a": 7.277, "b": 7.364, "c": 9.447, "alpha": 71.27, "beta": 89.91, "gamma": 89.97}, "sites": [["Ba", "1a", 0, 0, 0], ["Ba", "1a", 0.0003, 0.9572, 0.5092], ["Ba", "1a", 0.4804, 0.4639, 0.3772], ["Ba", "1a", 0.4864, 0.4251, 0.9035], ["Si", "1a", 0.487, 0.0049, 0.7416], ["Si", "1a", 0.9902, 0.4149, 0.1545], ["Te", "1a", 0.4928, 0.8086, 0.5677], ["Te", "1a", 0.494, 0.8429, 0.0202], ["Te", "1a", 0.754, 0.2279, 0.6791], ["Te", "1a", 0.9918, 0.6124, 0.3273], ["Te", "1a", 0.9946, 0.5866, 0.8785], ["Se", "1a", 0.2387, 0.216, 0.2095], ["Se", "1a", 0.2412, 0.2033, 0.6866], ["Se", "1a", 0.7433, 0.2169, 0.2097]], "relaxed_in": "r²SCAN+rVV10", "starting_structure": "a guess, made by putting other elements into another crystal's structure, and relaxing or resizing it with learned potentials"}, "values": {"net_doping_per_cm3": [1e+18, 1e+19, 1e+20, 1e+21], "seebeck_coefficient_microvolt_per_K": {"300 K": [-535, -338, -153, -32], "600 K": [-618, -420, -227, -65], "900 K": [-665, -467, -271, -94]}, "seebeck_coefficient_with_scattering_by_density_of_states_microvolt_per_K": {"300 K": [-494, -297, -114, -14], "600 K": [-576, -379, -187, -32], "900 K": [-622, -424, -229, -53]}, "seebeck_coefficient_by_axis_microvolt_per_K": {"best conducting": {"300 K": [-542, -345, -161, -31], "600 K": [-626, -428, -234, -63], "900 K": [-668, -470, -274, -90]}, "second": {"300 K": [-520, -322, -134, -26], "600 K": [-595, -397, -203, -59], "900 K": [-643, -445, -250, -87]}, "third": {"300 K": [-554, -357, -177, -54], "600 K": [-670, -472, -281, -107], "900 K": [-727, -528, -332, -147]}}, "conductivity_over_relaxation_time_1e18_per_ohm_m_s": {"300 K": [0.039, 0.38, 3.6, 25], "600 K": [0.033, 0.33, 3.1, 24], "900 K": [0.029, 0.28, 2.8, 22]}, "conductivity_over_relaxation_time_by_axis_1e18_per_ohm_m_s": {"best conducting": {"300 K": [0.072, 0.72, 6.9, 55], "600 K": [0.065, 0.65, 6.4, 50], "900 K": [0.058, 0.58, 5.7, 45]}, "second": {"300 K": [0.041, 0.4, 3.5, 15], "600 K": [0.029, 0.29, 2.7, 15], "900 K": [0.023, 0.23, 2.1, 14]}, "third": {"300 K": [0.0036, 0.036, 0.34, 5.4], "600 K": [0.004, 0.04, 0.41, 5.4], "900 K": [0.0046, 0.046, 0.47, 5.5]}}, "undoped_seebeck_coefficient_microvolt_per_K": {"900 K": -106}, "undoped_seebeck_coefficient_with_scattering_by_density_of_states_microvolt_per_K": {"900 K": 200}, "undoped_seebeck_coefficient_by_axis_microvolt_per_K": {"best conducting": {"900 K": 391}, "second": {"900 K": -803}, "third": {"900 K": 455}}, "undoped_conductivity_over_relaxation_time_1e18_per_ohm_m_s": {"900 K": 0.00022}, "undoped_conductivity_over_relaxation_time_by_axis_1e18_per_ohm_m_s": {"best conducting": {"900 K": 0.00031}, "second": {"900 K": 0.00028}, "third": {"900 K": 7e-05}}, "undoped_carriers_of_each_sign_per_cm3": {"900 K": 4200000000000000.0}, "fermi_level_above_the_conduction_band_bottom_eV": {"300 K": [-0.1, -0.04, 0.04, 0.23], "600 K": [-0.26, -0.14, 0.0, 0.22], "900 K": [-0.43, -0.25, -0.06, 0.2]}, "conductivity_mass_in_electron_masses": {"300 K": [0.73, 0.73, 0.78, 1.1], "600 K": [0.86, 0.86, 0.89, 1.2], "900 K": [0.99, 0.99, 1.0, 1.3]}, "seebeck_mass_in_electron_masses": {"300 K": [1.4, 1.4, 1.4, 1.1], "600 K": [1.3, 1.3, 1.3, 1.1], "900 K": [1.3, 1.3, 1.2, 1.1]}, "highest_power_factor_over_relaxation_time_1e10_W_per_m_K2_s": {"300 K": 8.4, "600 K": 18, "900 K": 26}, "doping_at_that_power_factor_per_cm3": {"300 K": 1e+20, "600 K": 2e+20, "900 K": 3e+20}, "seebeck_coefficient_at_that_power_factor_microvolt_per_K": {"300 K": -150, "600 K": -164, "900 K": -171}, "gap_of_these_bands_eV": 1.66}, "ground_state": {"method": "r²SCAN+rVV10", "program": "dft", "energy_above_hull_meV_per_atom": 7, "magnetic_order": "none"}, "notes_on_the_results": {"notes": ["The bands have a gap of 1.66 eV, against a gap of 1.80 eV without spin–orbit coupling.", "Within 0.3 eV of their bottom, the conduction bands have minima at Γ (one valley) and at the zone-boundary point k = (0.5, 0.5, 0) (one valley, 0.23 eV higher). Here k is in the reciprocal axes of the conventional cell. Valleys with a barrier of under 15 meV between them count as one. Where two bands cross, the interpolation can make the crossing look like a valley.", "The sums count the calculated bands' states within 1.2 eV of the band edges, with BoltzTraP2's limit on the Fermi function's argument (fd._FD_XMAX) set to 60. For the second set, our script finds the mean squared velocity at each energy in bins of 0.005 meV, on up to eight randomly shifted k-meshes.", "BoltzTraP2 interpolated the bands from 1,924 k-points that symmetry leaves distinct, and misses further points near the edges by about 1 meV. The crystal's lattice planes lie up to 8.9 Å apart, so each k-point near a band edge was put on a line of 12 across the zone, at right angles to those planes. As a check, the sums were repeated with lines of half as many, and with a Fourier series that is smoother from one line to the next, each time with other random shifts. That changes the given tables of Seebeck coefficients and conductivities by 1% or less, with a coefficient's size taken as at least 86 μV/K and at most 500.", "The undoped values hang on the gap, and the coefficient above all on the assumption that electrons and holes have the same relaxation time. At 900 K the two sets disagree even in its sign, so the bands alone don't settle it. At 900 K they hold only for a perfect crystal, since a real one's defects can outnumber so few carriers. At 300 and 600 K so few carriers cross the gap that they aren't given.", "The values without an axis are for grains of all orientations side by side. In so low a symmetry the axes are the conductivity's principal ones, which are found anew at each doping and temperature. It can conduct under 5% as well along the third as it does at best, so the coefficient there is of little use."]}, "run_times": {"this_property": ["r²SCAN single point (14 atoms, 24 k-points): 20 s on 4 vCPUs (AMD EPYC).", "r²SCAN single point (14 atoms, 90 k-points): 22 s on 16 vCPUs (AMD EPYC).", "r²SCAN single point with band energies (14 atoms, 24 k-points, bands at 106 k-points): 42 s on 16 vCPUs (AMD EPYC).", "r²SCAN single point with band energies (14 atoms, 24 k-points, bands at 16 k-points): 32 s on 4 vCPUs (AMD EPYC).", "r²SCAN+SOC single point with band energies, 4 runs (14 atoms, 24 k-points): from 99 s (bands at 46 k-points) to 5.3 min (bands at 198 k-points) on 16 vCPUs (Intel Xeon), summing to 15 min.", "r²SCAN+SOC single point with band energies, 7 runs (14 atoms, 24 k-points): from 7.1 min (bands at 206 k-points) to 9.4 min (bands at 207 k-points) on 16 vCPUs (Intel Xeon), summing to 56 min.", "BoltzTraP2, band interpolation and Boltzmann transport, 3 runs (14 atoms, 24 bands): from 36 s (1,537 irreducible k-points) to 42 s (1,924 irreducible k-points) on 4 vCPUs (AMD EPYC), summing to 2.0 min.", "BoltzTraP2, band interpolation and search for valleys (14 atoms, 24 bands, 484 irreducible k-points): 4 s on 4 vCPUs (AMD EPYC).", "Together these used 19 vCPU-hours."]}}